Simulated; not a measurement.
{"formula": "C13H19NO7", "space_group": "P2_1", "property": "orbital make-up of the electronic states", "method": {"name": "r²SCAN+rVV10, with Löwdin's projections of the states", "program": "our DFT code", "known_error": "In our tests on 61 crystals, our DFT code and VASP agreed within 0.05 eV on a centre and 1 point on a share nine times in ten, but another choice of orbitals often changes a share by 10 to 60% of itself, and typically moves a centre by 0.1 eV, or by 0.3 for an early metal's d and 0.7 for a metal's p."}, "notes": ["Our DFT code projects the states on free atoms' orbitals, made orthogonal by Löwdin's method, and our own script averages over energy, so counts and shares are approximate.", "A shell's centre is the mean energy of the middle 80% of its filled states, over all its element's atoms, and its marks are the means around their 10% and 90% points. Its count includes its share of the bonds, so a formally empty shell has one too.", "Energies are from the valence-band top, and states are counted down to −12 eV. A shell may have gaps between its marks, so its centre is a mean and needn't be a level. Weight in a distant band can pull a mark far out, and the centre too.", "The shares of the highest filled and the lowest empty state are means over any states that are degenerate with them. Those within 0.3 eV can differ, since a flatter band nearby can outweigh that state.", "The rest of the states lies in shells that aren't named, such as most elements' outer s, or in no orbital, as between the atoms.", "The remaining notes are on the crystal's structure and ground state.", "In a crystal of molecules, the gap in r²SCAN+rVV10 was typically 35 to 45% narrower than by G₀W₀ in our tests."], "caution": "Some of these results are doubtful; see the notes after them.", "values": {"filled_shells": {"C 2p": {"electrons_per_atom": 2.6, "centre_eV": -5.54, "lower_mark_eV": -9.4, "upper_mark_eV": -1.6}, "H 1s": {"electrons_per_atom": 0.6, "centre_eV": -5.61, "lower_mark_eV": -9.7, "upper_mark_eV": -2.2}, "O 2p": {"electrons_per_atom": 4.6, "centre_eV": -3.91, "lower_mark_eV": -8.5, "upper_mark_eV": -0.8}, "N 2p": {"electrons_per_atom": 3.0, "centre_eV": -5.97, "lower_mark_eV": -10.3, "upper_mark_eV": -1.3}}, "shares_within_0.3_eV_of_the_valence_band_top_percent": {"C 2p": 41, "O 2p": 38, "N 2p": 15, "H 1s": 3, "the rest": 2}, "shares_within_0.3_eV_of_the_conduction_band_bottom_percent": {"C 2p": 61, "N 2p": 17, "O 2p": 13, "H 1s": 5, "the rest": 5}, "shares_of_the_highest_filled_state_percent": {"C 2p": 45, "O 2p": 35, "N 2p": 15, "H 1s": 3, "the rest": 2}, "shares_of_the_lowest_empty_state_percent": {"C 2p": 62, "N 2p": 17, "O 2p": 13, "H 1s": 3, "the rest": 5}}, "structure": {"cell": {"a": 8.133, "b": 7.771, "c": 10.997, "beta": 107.56}, "sites": [["C", "2a", 0.005, 0, 0.058], ["C", "2a", 0.0259, 0.9239, 0.8516], ["C", "2a", 0.0728, 0.2535, 0.5046], ["C", "2a", 0.0633, 0.7482, 0.4281], ["C", "2a", 0.116, 0.9583, 0.9821], ["C", "2a", 0.1385, 0.8956, 0.2642], ["C", "2a", 0.1497, 0.4296, 0.1921], ["C", "2a", 0.1719, 0.5066, 0.9893], ["C", "2a", 0.2436, 0.7692, 0.5216], ["C", "2a", 0.2852, 0.5498, 0.9097], ["C", "2a", 0.3203, 0.9283, 0.3495], ["C", "2a", 0.374, 0.7853, 0.4484], ["C", "2a", 0.4353, 0.4862, 0.1724], ["H", "2a", 0.0517, 0.1488, 0.4357], ["H", "2a", 0.0634, 0.3772, 0.455], ["H", "2a", 0.0565, 0.6252, 0.3774], ["H", "2a", 0.0981, 0.8875, 0.7874], ["H", "2a", 0.1314, 0.7778, 0.2071], ["H", "2a", 0.2222, 0.399, 0.2895], ["H", "2a", 0.2082, 0.574, 0.8119], ["H", "2a", 0.264, 0.3331, 0.6473], ["H", "2a", 0.2475, 0.889, 0.5762], ["H", "2a", 0.3191, 0.0505, 0.3993], ["H", "2a", 0.3621, 0.664, 0.9475], ["H", "2a", 0.3753, 0.4451, 0.9105], ["H", "2a", 0.3787, 0.6624, 0.3997], ["H", "2a", 0.3722, 0.9572, 0.1851], ["H", "2a", 0.3776, 0.2928, 0.5081], ["H", "2a", 0.3964, 0.6032, 0.6422], ["H", "2a", 0.4694, 0.433, 0.2682], ["H", "2a", 0.4732, 0.6215, 0.1775], ["H", "2a", 0.5019, 0.4167, 0.1153], ["O", "2a", 0.0235, 0.8848, 0.3376], ["O", "2a", 0.0846, 0.0385, 0.1838], ["O", "2a", 0.2415, 0.2332, 0.5919], ["O", "2a", 0.2781, 0.9505, 0.0294], ["O", "2a", 0.2733, 0.6244, 0.6031], ["O", "2a", 0.4379, 0.9395, 0.2773], ["O", "2a", 0.4624, 0.3193, 0.4631], ["N", "2a", 0.2477, 0.4714, 0.1161]], "relaxed_in": "r²SCAN+rVV10", "starting_structure": "a measured one from the Crystallography Open Database"}, "ground_state": {"method": "r²SCAN+rVV10", "program": "our DFT code", "energy_above_hull_meV_per_atom": 214, "magnetic_order": "none"}, "notes_on_the_results": {"notes": ["What a shell has below the lowest energy that is counted, as in the 2s bands of N, O and F, is left out, so its count can be short. That limit may run through a band here, so the marks and centres of N 2p may depend on it.", "The remaining notes are on the crystal's structure and ground state.", "Its volume ends 6% smaller than in the measured structure from which it began. The calculation leaves out thermal and zero-point expansion."]}, "run_times": {"this_property": ["Our DFT code, r²SCAN+rVV10 single point with density of states (80 atoms, 48 k-points, 294-point k-mesh for the density of states): 8.0 min on 16 vCPUs (Intel Xeon)."]}}